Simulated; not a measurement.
{"formula": "Ba4AuAsO", "space_group": "Cmcm", "property": "orbital make-up of the electronic states", "method": {"name": "r²SCAN+rVV10, with Löwdin's projections of the states", "program": "our DFT code", "known_error": "In our tests on 61 crystals, our DFT code and VASP agreed within 0.05 eV on a centre and 1 point on a share nine times in ten, but another choice of orbitals often changes a share by 10 to 60% of itself, and typically moves a centre by 0.1 eV, or by 0.3 for an early metal's d and 0.7 for a metal's p."}, "notes": ["Our DFT code projects the states on free atoms' orbitals, made orthogonal by Löwdin's method, and our own script averages over energy, so counts and shares are approximate.", "A shell's centre is the mean energy of the middle 80% of its filled states, over all its element's atoms, and its marks are the means around their 10% and 90% points. Its count includes its share of the bonds, so a formally empty shell has one too.", "What a shell has below the lowest energy that is counted, as in the 2s bands of N, O and F, is left out, so its count can be short.", "Energies are from the Fermi level, and states are counted down to −12 eV, or −17 for Ba 5p and As 4s. A shell may have gaps between its marks, so its centre is a mean and needn't be a level. Weight in a distant band can pull a mark far out, and the centre too.", "Densities of states are of both spins, and are converged to about 5%, except beside narrow peaks and in dips. Those at the Fermi level are averaged over about 0.1 eV, so beside a steep edge they take in its tail.", "The rest of the states lies in shells that aren't named, such as most elements' outer s, or in no orbital, as between the atoms. Most metals' empty p shells aren't projected on, so their neighbours' counts and shares take in part of that weight.", "The empty d shell of Ba is projected on for the shares, and not for the counts.", "The d shell of Ba is wide enough to take in part of the neighbours' states, so its weight at the Fermi level can be too high.", "These states are calculated without spin–orbit coupling, which would split Au 5d and Ba 5p.", "The remaining notes are on the crystal's structure and ground state.", "r²SCAN+rVV10 can give a metal moments that are too large, or that the real one lacks, and can choose the wrong order."], "values": {"filled_shells": {"Ba 5p": {"electrons_per_atom": 5.9, "centre_eV": -14.18, "lower_mark_eV": -14.7, "upper_mark_eV": -13.4}, "Au 5d": {"electrons_per_atom": 9.8, "centre_eV": -4.56, "lower_mark_eV": -4.7, "upper_mark_eV": -4.4}, "As 4s": {"electrons_per_atom": 1.8, "centre_eV": -9.86, "lower_mark_eV": -10.6, "upper_mark_eV": -9.7}, "As 4p": {"electrons_per_atom": 4.8, "centre_eV": -1.91, "lower_mark_eV": -2.4, "upper_mark_eV": -1.4}, "O 2p": {"electrons_per_atom": 5.3, "centre_eV": -3.73, "lower_mark_eV": -4.4, "upper_mark_eV": -2.9}}, "states_at_the_fermi_level_per_eV_per_atom": 0.32, "mean_states_per_eV_per_atom_in_ranges_from_the_fermi_level": {"−1.5 to 0 eV": 0.27, "−0.3 to 0 eV": 0.32, "0 to 0.3 eV": 0.46, "0 to 1.5 eV": 0.58}, "shares_at_the_fermi_level_percent": {"Ba 5d": 67, "As 4p": 4, "Au 5d": 1, "O 2p": 1, "the rest": 27}, "states_at_the_fermi_level_per_eV_per_atom_of_its_element": {"Ba 5d": 0.38, "Au 5d": 0.019, "As 4s": 0.005, "As 4p": 0.087, "O 2p": 0.014}}, "structure": {"cell": {"a": 7.421, "b": 16.545, "c": 7.414}, "sites": [["Ba", "4c", 0, 0.0734, 0.25], ["Ba", "4c", 0, 0.4246, 0.25], ["Ba", "8d", 0.25, 0.25, 0], ["Au", "4c", 0, 0.6159, 0.25], ["As", "4c", 0, 0.8794, 0.25], ["O", "4c", 0, 0.2535, 0.25]], "relaxed_in": "r²SCAN+rVV10", "starting_structure": "a calculated one from the Alexandria database"}, "ground_state": {"method": "r²SCAN+rVV10", "program": "our DFT code", "energy_above_hull_meV_per_atom": 54, "magnetic_order": "antiferromagnetic"}, "notes_on_the_results": {"notes": ["Within 1.5 eV of the Fermi level the density of states, per eV and atom and averaged over about 0.1 eV, is highest (0.84) at the upper end of that range. Unaveraged, it is under 0.002, as in a gap or a very light band, from about −1.28 to −0.98 eV."]}, "run_times": {"this_property": ["Our DFT code, r²SCAN+rVV10 single point with density of states, 4 runs (28 atoms, 60 k-points, 360-point k-mesh for the density of states, spin-polarised): 7.3 to 12 min each on 16 vCPUs (AMD EPYC), summing to 38 min.", "Of these, the runs added for the analysis of the shells (methods run: r²SCAN+rVV10) used 5.1 vCPU-hours.", "Of these, the runs added for the analysis of the Fermi level (methods run: r²SCAN+rVV10) used 5.2 vCPU-hours.", "A calculation may also rest on runs that weren't added for it."]}}